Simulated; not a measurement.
{"material": "amorphous SiO₂/largely crystalline HfO₂ with an oxide layer of 75% Ta and 25% V", "family": "dipole layers between amorphous silica and largely crystalline hafnia", "design": {"dopant": "Ta", "codopant": "V", "share": 25}, "added_cations_1e14_per_cm2": {"Ta": 5.44, "V": 1.81}, "method": "Learned potentials made this structure. NEP89 quenched the two films, and PET-MAD relaxed them, and then, with every mass set to 25 u, melted the middle of the stack at 5000 K, held it at 3200 K for 4.5 ps, cooled it to 1400 K in 9 ps and then to 100 K, and relaxed it. r²SCAN at 500 eV (PAW, Γ point, dipole correction) then relaxed it for up to 12 steps, towards 0.12 eV/Å. Atoms tagged 0 stayed where the potentials put them, and those tagged 2 moved as one body. The undoped stacks' and crystalline oxides' values were calculated beforehand in the DFT code, with the same PAW files. A threshold shift is the vacuum step of a blank, which is the same stack with a layer of HfO₂, less this stack's.", "check_against_measurements": "This method missed its check: for six elements, differences between mean shifts were 0.32 V off, where 0.25 was allowed and predicting no change gives 0.44. That supports a large change's direction, and not its size. The other quantities are unchecked. No measured shift was compared for V.", "limits": "There is no silicon channel, gate metal or fixed charge, and the layer was put at the interface by hand. The potentials have no explicit long-range electrostatics. PET-MAD's energies favour large dipoles more than r²SCAN's do, so it probably exaggerates differences between layers. The slab's free faces can set its gap. The melt's height is fixed by an assumed volume for each oxide, which the added thickness mostly repeats.", "note": "This is one small glass. Its step scatters from glass to glass by 0.6 to 1.2 V, depending on the layer, so only the mean of many is a prediction. A state's shares are as the DFT code divides it among the atoms, and another division would give other shares.", "zero_of_the_shifts": "The blank only adds HfO₂ to HfO₂, which should shift nothing, yet its vacuum step lies 0.26 ± 0.05 V from that of the stack with no layer, for an unknown cause. So the zero of these shifts is unsure by about that much, and those from the blank were mostly more negative than the measured ones. This layer's mean shift is negative from the blank and positive from the stack with no layer, so the calculation doesn't show which way it moves a threshold.", "threshold_shift_of_all_cells_V": {"mean": -0.199, "standard_error": 0.051, "cells": 126, "mean_from_the_stack_with_no_layer": 0.058}, "r2SCAN": {"vacuum_step_hafnia_less_silica_eV": -1.235, "slab_gap_eV": 2.309, "highest_filled_state_shares": {"Si": 0.0, "O": 0.96, "Hf": 0.04, "Ta": 0.0, "V": 0.0}, "lowest_empty_state_shares": {"Si": 0.02, "O": 0.24, "Hf": 0.0, "Ta": 0.02, "V": 0.71}, "threshold_shift_V": -1.167, "largest_force_left_eV_per_angstrom": 0.117, "dopants": {"Ta": {"effective_coordination_number": 4.89, "oxygen_bond_angstrom": 1.923, "share_of_its_oxygens_on_Si": 0.21, "share_of_its_oxygens_on_Hf": 0.5}, "V": {"effective_coordination_number": 3.93, "oxygen_bond_angstrom": 1.722, "share_of_its_oxygens_on_Si": 0.33, "share_of_its_oxygens_on_Hf": 0.33}}, "Si_O_Si_bridges": 44, "oxygens_on_one_Si": 8, "O_O_bonds": 0}, "structure_from_the_learned_potentials": {"cell_angstrom": [10.5, 10.5, 30.0], "elements": "Si O O O O O Si Si Si O O Si O O O O Si O Si O O Si Si O O O Si O O Si O O Si Si O Si O Si O O Si Si Si O O O O O Si O O O O O O O O O Si O O O Si O Si O Si O O O Si O Hf Hf Hf O O O O O O O O O O O O Hf Hf Hf O O Hf Hf Hf O Hf Hf O Hf Hf O O O O O Hf O O O Hf Hf O Hf O O O Hf O Hf O O O O O O O O Hf O O O O O O Hf Hf Hf O Hf O O O O Ta O O Ta O O Ta O Ta O O O O O Ta V O O O O O O O Ta O V O O", "tags": "1110001011101001010110000001010001111000110010010101001010110110100101012222112221122111111211222121212111221111211122122111122222122121222111221111111111111111111111111111", "positions_angstrom": [[9.214, 6.187, 11.372], [7.978, 7.118, 15.135], [4.351, 9.591, 10.24], [1.648, 9.165, 5.719], [3.771, 7.743, 5.341], [7.476, 1.032, 5.982], [2.408, 3.778, 11.073], [8.667, 5.42, 8.395], [8.003, 3.577, 11.741], [3.262, 5.04, 15.703], [8.209, 7.452, 11.404], [5.131, 8.196, 6.128], [5.262, 9.718, 15.487], [7.151, 5.95, 8.275], [3.136, 3.356, 7.284], [9.519, 9.844, 20.615], [9.757, 3.975, 6.373], [6.644, 3.659, 10.824], [4.71, 3.02, 7.256], [3.954, 3.216, 11.106], [1.992, 4.196, 9.543], [0.182, 9.459, 6.335], [2.316, 7.725, 6.037], [6.136, 0.165, 8.004], [9.752, 8.157, 5.998], [8.655, 4.036, 7.561], [6.038, 0.501, 6.445], [1.323, 2.648, 11.584], [9.465, 2.635, 5.568], [1.739, 6.58, 12.448], [4.958, 1.707, 6.318], [1.26, 6.576, 5.618], [10.224, 6.617, 6.183], [3.984, 8.192, 11.088], [2.349, 5.137, 11.982], [5.349, 2.755, 10.38], [3.131, 1.056, 14.534], [5.891, 5.716, 7.286], [1.317, 1.88, 8.586], [0.708, 3.971, 7.09], [5.76, 10.347, 9.652], [6.918, 2.986, 14.476], [0.189, 0.71, 8.745], [9.818, 6.382, 7.754], [6.883, 8.951, 13.112], [0.458, 9.828, 7.911], [9.933, 0.17, 5.619], [5.751, 1.195, 10.568], [9.016, 1.282, 6.336], [1.535, 6.553, 14.091], [6.062, 6.858, 6.112], [0.02, 0.583, 10.344], [9.345, 1.273, 7.956], [4.539, 5.926, 8.178], [3.348, 7.258, 9.96], [2.402, 7.455, 7.648], [8.572, 5.01, 12.3], [9.585, 5.311, 5.445], [10.44, 1.762, 11.485], [5.355, 6.676, 14.119], [4.741, 8.423, 7.699], [5.268, 7.404, 16.419], [9.791, 0.463, 14.363], [5.104, 2.772, 8.801], [6.904, 8.381, 11.567], [5.697, 9.625, 5.622], [1.774, 3.389, 8.155], [0.225, 6.668, 11.792], [5.662, 4.224, 6.687], [9.137, 5.43, 9.935], [3.788, 7.325, 8.454], [6.944, 9.43, 10.316], [4.396, 4.532, 24.219], [7.896, 9.784, 24.237], [6.145, 1.868, 23.122], [7.896, 0.752, 22.845], [0.837, 7.573, 19.2], [6.354, 1.021, 17.215], [6.147, 8.49, 24.606], [4.397, 3.279, 22.634], [7.899, 8.534, 22.652], [9.726, 9.578, 17.373], [4.361, 7.513, 18.919], [6.143, 5.679, 24.652], [6.142, 0.433, 24.658], [2.79, 0.871, 17.237], [6.141, 2.173, 21.022], [2.576, 6.195, 19.378], [4.401, 8.784, 20.552], [6.0, 6.093, 18.978], [6.074, 7.341, 20.904], [4.396, 0.752, 22.837], [9.753, 6.21, 19.33], [0.925, 3.55, 20.494], [4.395, 9.786, 24.234], [0.895, 0.753, 22.838], [0.895, 4.533, 24.224], [8.018, 3.343, 20.552], [4.398, 8.531, 22.651], [3.922, 8.706, 17.103], [7.894, 4.532, 24.223], [7.641, 9.933, 18.933], [2.645, 0.436, 24.655], [7.825, 1.961, 19.133], [6.06, 9.924, 20.836], [2.595, 4.698, 20.867], [2.647, 7.122, 23.131], [9.642, 3.24, 24.598], [9.59, 4.696, 20.669], [7.488, 9.226, 16.118], [4.376, 3.557, 20.515], [0.878, 8.984, 20.578], [9.648, 8.492, 24.608], [7.8, 8.618, 20.494], [4.212, 5.003, 19.06], [2.556, 6.976, 17.228], [7.896, 6.007, 22.839], [9.645, 1.87, 23.126], [5.808, 4.153, 14.509], [9.647, 7.123, 23.132], [2.647, 5.68, 24.652], [2.701, 7.45, 20.998], [0.922, 0.02, 19.144], [9.543, 7.368, 21.017], [2.745, 10.016, 20.632], [2.647, 3.24, 24.59], [0.891, 3.28, 22.64], [9.647, 0.435, 24.659], [2.646, 1.869, 23.121], [7.895, 3.28, 22.637], [8.8, 4.636, 18.171], [9.645, 5.68, 24.652], [0.897, 6.005, 22.838], [9.766, 2.139, 20.884], [0.896, 8.53, 22.65], [6.112, 0.836, 19.359], [0.896, 9.787, 24.233], [6.146, 7.122, 23.131], [6.144, 3.238, 24.591], [9.392, 0.513, 18.886], [6.399, 4.597, 20.236], [6.06, 5.14, 17.169], [4.397, 6.005, 22.834], [2.646, 8.492, 24.604], [2.621, 1.038, 19.203], [0.526, 0.978, 15.269], [9.903, 9.3, 14.456], [9.453, 3.62, 16.794], [9.213, 2.744, 11.051], [9.811, 1.999, 17.472], [1.543, 6.024, 15.893], [2.792, 7.861, 12.209], [9.304, 8.435, 16.009], [10.058, 1.0, 12.859], [1.517, 2.506, 18.892], [0.942, 5.063, 18.923], [10.41, 6.945, 16.499], [2.488, 9.195, 15.768], [5.072, 5.462, 15.624], [6.618, 0.394, 15.749], [7.876, 7.11, 18.975], [6.005, 1.67, 14.731], [4.4, 2.064, 19.142], [5.448, 7.63, 11.506], [8.351, 0.817, 15.007], [8.055, 3.443, 15.562], [2.671, 2.135, 21.003], [6.418, 8.094, 14.777], [4.423, 9.993, 18.692], [2.198, 0.436, 15.647], [0.535, 4.409, 16.053], [7.598, 2.761, 13.058]]}, "structure_after_r2SCAN": {"cell_angstrom": [10.5, 10.5, 30.0], "elements": "Si O O O O O Si Si Si O O Si O O O O Si O Si O O Si Si O O O Si O O Si O O Si Si O Si O Si O O Si Si Si O O O O O Si O O O O O O O O O Si O O O Si O Si O Si O O O Si O Hf Hf Hf O O O O O O O O O O O O Hf Hf Hf O O Hf Hf Hf O Hf Hf O Hf Hf O O O O O Hf O O O Hf Hf O Hf O O O Hf O Hf O O O O O O O O Hf O O O O O O Hf Hf Hf O Hf O O O O Ta O O Ta O O Ta O Ta O O O O O Ta V O O O O O O O Ta O V O O", "tags": "1110001011101001010110000001010001111000110010010101001010110110100101012222112221122111111211222121212111221111211122122111122222122121222111221111111111111111111111111111", "positions_angstrom": [[9.239, 6.168, 11.367], [8.307, 7.132, 15.0], [4.361, 9.615, 10.228], [1.648, 9.165, 5.719], [3.771, 7.743, 5.341], [7.476, 1.032, 5.982], [2.465, 3.806, 11.052], [8.667, 5.42, 8.395], [8.084, 3.543, 11.678], [3.506, 5.041, 15.585], [8.205, 7.408, 11.359], [5.131, 8.196, 6.128], [5.562, 9.698, 15.5], [7.151, 5.95, 8.275], [3.136, 3.356, 7.284], [9.802, 9.872, 20.552], [9.757, 3.975, 6.373], [6.708, 3.647, 10.787], [4.71, 3.02, 7.256], [4.006, 3.246, 11.098], [2.017, 4.209, 9.528], [0.182, 9.459, 6.335], [2.316, 7.725, 6.037], [6.136, 0.165, 8.004], [9.752, 8.157, 5.998], [8.655, 4.036, 7.561], [6.038, 0.501, 6.445], [1.403, 2.661, 11.562], [9.465, 2.635, 5.568], [1.772, 6.604, 12.429], [4.958, 1.707, 6.318], [1.26, 6.576, 5.618], [10.224, 6.617, 6.183], [4.001, 8.229, 11.091], [2.39, 5.174, 11.943], [5.39, 2.76, 10.371], [3.449, 1.098, 14.491], [5.891, 5.716, 7.286], [1.317, 1.88, 8.586], [0.708, 3.971, 7.09], [5.777, 10.355, 9.647], [7.148, 2.969, 14.408], [0.189, 0.71, 8.745], [9.818, 6.382, 7.754], [7.046, 8.985, 13.08], [0.458, 9.828, 7.911], [9.933, 0.17, 5.619], [5.784, 1.201, 10.562], [9.016, 1.282, 6.336], [1.652, 6.565, 14.078], [6.062, 6.858, 6.112], [0.071, 0.562, 10.342], [9.345, 1.273, 7.956], [4.539, 5.926, 8.178], [3.4, 7.264, 9.97], [2.402, 7.455, 7.648], [8.628, 4.967, 12.282], [9.585, 5.311, 5.445], [10.531, 1.772, 11.452], [5.632, 6.67, 14.089], [4.741, 8.423, 7.699], [5.609, 7.351, 16.402], [10.07, 0.466, 14.349], [5.104, 2.772, 8.801], [6.944, 8.392, 11.553], [5.697, 9.625, 5.622], [1.774, 3.389, 8.155], [0.239, 6.67, 11.812], [5.662, 4.224, 6.687], [9.164, 5.412, 9.926], [3.788, 7.325, 8.454], [6.963, 9.426, 10.291], [4.669, 4.582, 24.162], [8.169, 9.834, 24.18], [6.419, 1.918, 23.065], [8.169, 0.802, 22.787], [1.128, 7.621, 19.142], [6.71, 1.032, 17.192], [6.421, 8.54, 24.549], [4.67, 3.329, 22.577], [8.173, 8.584, 22.594], [10.011, 9.598, 17.308], [4.64, 7.525, 18.862], [6.417, 5.729, 24.594], [6.416, 0.483, 24.601], [3.04, 1.1, 17.181], [6.402, 2.225, 20.966], [2.858, 6.222, 19.332], [4.681, 8.818, 20.491], [6.275, 6.105, 18.872], [6.347, 7.376, 20.833], [4.669, 0.802, 22.78], [10.031, 6.263, 19.217], [1.169, 3.626, 20.458], [4.669, 9.836, 24.177], [1.169, 0.803, 22.78], [1.169, 4.583, 24.167], [8.288, 3.372, 20.512], [4.672, 8.582, 22.593], [4.256, 8.689, 17.057], [8.168, 4.582, 24.165], [7.914, 9.94, 18.886], [2.919, 0.486, 24.598], [8.111, 1.967, 19.119], [6.328, 9.965, 20.789], [2.869, 4.747, 20.813], [2.921, 7.172, 23.074], [9.916, 3.29, 24.54], [9.834, 4.743, 20.552], [7.773, 9.172, 16.108], [4.658, 3.585, 20.459], [1.173, 9.027, 20.515], [9.922, 8.542, 24.55], [8.081, 8.632, 20.436], [4.49, 5.023, 19.008], [2.847, 6.97, 17.156], [8.17, 6.057, 22.782], [9.918, 1.92, 23.069], [6.048, 4.14, 14.413], [9.921, 7.173, 23.075], [2.921, 5.731, 24.595], [2.982, 7.505, 20.94], [1.197, 0.046, 19.069], [9.812, 7.392, 20.937], [3.04, 10.075, 20.545], [2.92, 3.29, 24.532], [1.165, 3.33, 22.583], [9.92, 0.485, 24.602], [2.919, 1.919, 23.063], [8.169, 3.33, 22.58], [9.096, 4.694, 18.02], [9.919, 5.73, 24.595], [1.171, 6.055, 22.781], [10.043, 2.199, 20.863], [1.17, 8.581, 22.593], [6.387, 0.86, 19.316], [1.169, 9.837, 24.176], [6.42, 7.173, 23.073], [6.418, 3.288, 24.534], [9.66, 0.522, 18.823], [6.695, 4.634, 20.141], [6.308, 5.061, 17.093], [4.671, 6.055, 22.776], [2.919, 8.543, 24.547], [2.857, 1.123, 19.148], [0.816, 1.032, 15.201], [10.222, 9.309, 14.424], [9.719, 3.624, 16.683], [9.312, 2.744, 10.975], [10.04, 2.018, 17.405], [1.795, 6.005, 15.866], [2.784, 7.913, 12.182], [9.599, 8.435, 15.962], [10.204, 1.029, 12.844], [1.706, 2.556, 18.869], [1.225, 5.111, 18.864], [10.669, 6.927, 16.518], [2.798, 9.308, 15.831], [5.325, 5.429, 15.556], [6.92, 0.384, 15.727], [8.143, 7.138, 18.887], [6.257, 1.662, 14.755], [4.674, 2.083, 19.099], [5.459, 7.698, 11.553], [8.626, 0.779, 15.015], [8.344, 3.441, 15.409], [2.946, 2.189, 20.94], [6.711, 8.076, 14.749], [4.726, 10.002, 18.585], [2.503, 0.541, 15.627], [0.84, 4.369, 15.996], [7.728, 2.656, 12.962]]}, "run_times": ["melt and quench of 2 cells with the learned potential PET-MAD, 64 runs (172 atoms): 2,149 to 5,078 s each on 4 vCPUs (AMD EPYC, Intel Xeon).", "r²SCAN relaxation, 128 runs (172 atoms): 144 to 738 s each on 16 vCPUs (AMD EPYC, Intel Xeon).", "HSE06 single point, 4 runs (172 atoms): 580 to 1,245 s each on 16 vCPUs (AMD EPYC, Intel Xeon)."]}